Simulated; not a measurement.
{"formula": "Cs3AsTe3", "space_group": "C2/m", "property": "refractive index and optical absorption", "method": {"name": "r²SCAN+rVV10 by independent particles, moved to HSE06's gap, without excitons, local fields, phonons or spin–orbit coupling", "program": "dft", "known_error": "In our tests on 54 crystals with direct gaps over 1.2 eV, it missed the refractive index measured below the gap by 3% on average, while Abbe numbers were about a quarter too high, and absorption near the edge was often only half the measured."}, "notes": ["Local fields, which are strong in a molecule or a molecular ion, would lower the index most along its bonds, and can halve the birefringence. If p, d or f levels of Te form a band edge, spin–orbit coupling mixes them, which can brighten a weak or forbidden transition, though not one that parity forbids, and can shrink the spread between polarisations.", "The onsets share the error of HSE06's gap. In our tests on 150 semiconductors to which it gave 1 to 4 eV, HSE06 missed the measured gap by 0.3 eV on average, and was up to about 1 eV too narrow in ionic ones.", "Coordinates of k are in the reciprocal axes of the conventional cell.", "The remaining notes are on the crystal's structure and ground state.", "The gap in r²SCAN+rVV10 is typically 20 to 30% too narrow, by our tests."], "caution": "Some of these results are doubtful; see the notes after them.", "structure": {"cell": {"a": 10.052, "b": 14.561, "c": 9.552, "beta": 95.25}, "sites": [["Cs", "4g", 0, 0.1769, 0], ["Cs", "4h", 0, 0.2247, 0.5], ["Cs", "4i", 0.3663, 0, 0.1416], ["As", "4i", 0.2044, 0, 0.6565], ["Te", "4i", 0.0453, 0, 0.2878], ["Te", "8j", 0.19, 0.3545, 0.2104]], "relaxed_in": "r²SCAN+rVV10", "starting_structure": "a calculated one from the Alexandria database"}, "values": {"refractive_index_at_long_wavelengths": 2.22, "electronic_permittivity": 4.92, "refractive_index_at_589_nm": 2.56, "refractive_index_at_589_nm_by_polarisation": {"at 33° from c": 2.26, "along b": 2.59, "at 38° from a": 2.84}, "birefringence_at_long_wavelengths": 0.27, "birefringence_at_589_nm": 0.579, "abbe_number": null, "onset_of_direct_absorption_at_1_per_μm_eV": 1.94, "onset_above_band_gap_eV": 0.04, "onset_of_direct_absorption_at_10_per_μm_eV": 2.64, "direct_absorption_at_589_nm_per_μm": 6.9, "efficiency_of_an_ideal_solar_cell_0.5_μm_thick_by_direct_absorption_percent": 23.3}, "ground_state": {"method": "r²SCAN+rVV10", "program": "dft", "energy_above_hull_meV_per_atom": 60, "magnetic_order": "none"}, "notes_on_the_results": {"notes": ["Every transition is moved up by 0.44 eV, which makes the least direct gap 1.94 eV, as in HSE06. The band gap in HSE06 is 1.89 eV, and without phonons nothing is absorbed between the two.", "The transition across r²SCAN+rVV10's least direct gap, at a point near k = (0.41, 0, 0.2), is weak: its Kane energy 2|p|²/m is 0.52 eV, as a mean over polarisations. The first transition at that point whose mean Kane energy is 1 eV or more lies 1.41 eV higher.", "Some polarisation reaches 1 per μm at 1.94 eV, and at 2.61 eV all of them do, a spread of 0.68 eV. The first polarisation lies at 33° from c and the last at 27° from c, 60° apart.", "Up to 9 eV, the mean ε₂, smoothed by 0.1 eV, has peaks of 1.6 at 2.2 eV, 4.5 at 3.5 eV, 6.2 at 5.3 eV and 7.7 at 6.3 eV.", "Light of 589 nm lies above the direct gap, so the index there is the real part of a complex one, which we haven't tested and which can change fast with the wavelength. The mean index rises by 0.0478 from 656 to 486 nm, for an Abbe number of 32.5, which doesn't count, since the crystal absorbs at or near those wavelengths.", "Sunlight (AM1.5G) offers 17.2 mA/cm² above the band gap of 1.89 eV, of which a film 500 nm thick on a mirror, with no reflection at its front, absorbs 15.9. With only the radiative loss of a perfect absorber with that gap, a film's efficiency would be 23.3%.", "Spin–orbit coupling, which is left out, narrows the least direct gap by 0.10 eV, and may move the onsets by as much.", "The remaining notes are on the crystal's structure and ground state.", "Another structure of this formula, one built by analogy with a form of Cs₃SnTe₃, in space group C2/c, lies 52 meV per atom below the crystal."]}, "run_times": {"this_property": ["HSE06 single point with band energies (14 atoms, 3×3×3 k-mesh, bands at 8 k-points): 42 s on 32 vCPUs (AMD EPYC).", "r²SCAN+rVV10 single point with independent-particle optics (14 atoms, 24 k-points, 12-point k-mesh for the optics, 203 bands, k·p interpolation between the k-points): 3.2 min on 4 vCPUs (Intel Xeon).", "r²SCAN+rVV10 single point with independent-particle optics (14 atoms, 24 k-points, 1 k-point for the optics, 28 empty bands): 2.1 min on 4 vCPUs (Intel Xeon).", "Together these used 44 vCPU-minutes."]}}